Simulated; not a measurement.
{"title": "On LaF₃(0001), HBr hands one Br to one La atom, and leaves with one of the surface's halogen atoms", "sort": "barrier of a ligand exchange", "process": "A model of a step in thermal atomic layer etching. Materials and reagents are varied systematically, so this pair needn't be a known or workable etch.", "equation": "F* + HBr → Br* + HF", "notation": "A star marks what is bound to the surface. Each gas is the one written molecule, though some would condense or form dimers, as those of Al and Ga do strongly.", "surface": "LaF₃(0001). The reacting atom is one of the top La atoms, chosen for its low coordination. It starts with 9 F as neighbours, of which no F is terminal. Only paths that hand the ligand to that atom were searched.", "series": [{"series": "On fluorides and fluorinated surfaces, HBr hands one Br to a metal atom, and leaves with one of the surface's halogen atoms", "what_changes": "the surface", "here": "LaF₃(0001)"}, {"series": "On LaF₃(0001), a reagent hands one Br to one La atom, and leaves with one of the surface's halogen atoms", "what_changes": "the reagent", "here": "HBr"}, {"series": "On LaF₃(0001), HL hands one L to one La atom, and leaves with one of the surface's halogen atoms", "what_changes": "the ligand L", "here": "Br"}], "method": {"slab": "The slab was cut from the crystal, at r²SCAN+rVV10's lattice, as a stoichiometric and nonpolar one whose ending the learned potential PET-MAD chose. Both its sides were relaxed in r²SCAN+rVV10 before its lowest atoms were held. For this record DFT relaxed all but the 24 held atoms of the slab's 108 (La₂₇F₈₁), in a periodic cell of 12.39 by 12.39 Å at 60° (1.33 nm²) that is 25 Å high.", "dft": "Plane-wave PAW DFT, with a cutoff of 570 eV (around which the plane waves fade out), the Γ point alone, Gaussian smearing of 0.02 eV and a dipole correction. Each gas is one molecule in a box, at the same cutoff. Structures were converged on r²SCAN+rVV10's own forces, to 0.03 eV/Å unless a doubt says otherwise, by our optimiser, in which a learned potential only chooses the next point. Each energy is then a single point with a search for lower electronic states, magnetic ones included. The values in HSE06-D3(BJ), rev-vdW-DF2, RPBE and ωB97M-V are such single points on r²SCAN+rVV10's structures, and not those methods' own minima or saddles. RPBE has no dispersion term, so can put a state that dispersion binds, as it does a large adsorbed molecule, far too high.", "search": "Paths were searched with the potential PET-MAD (PET-MAD-S 1.6, learned from r²SCAN without spin), with D3(BJ) added. From 16 choices of reacting atoms it relaxed 240 poses with the bonds half made, tried to climb from 35 of them to saddles, and drove the bonds from 20 other starts, and found 36 paths, repeats included. The choices were of these sorts: H goes to a bridging F of the same La atom; H goes to a bridging F that isn't bonded to that La atom. 4 of the lowest paths were then tried in DFT. The record gives one that runs downhill from the gas if there is one, and otherwise the lowest, preferring those without side reactions. Each saddle has a negative curvature in DFT, and was followed down on both sides. A lower path, or another reaction altogether, may exist. Any barrier between the gas and the path's start wasn't searched for in DFT. Where a path's products lie above its saddle, it was ranked mostly by their energy in the potential. The potential also searched for deeper bound states, from about 30 starts in which the ligand had already passed.", "zero_point_terms": "They are harmonic, from the vibrations of 5 atoms at and around the reacting bonds, with all the others held.", "warnings": "The optimiser's points go through the program's interface for dynamics, which can warn of a trajectory's energy whenever the search jumps to an unrelated structure. A real change of electronic state at a given structure shows against its single point, and is then listed as a doubt."}, "known_errors": ["This sort missed our check against the temperatures at which chlorosilanes begin to exchange Cl for F on fluoride powders, which tests only an order. Over 14 cases, the path's highest point over the free reagent in r²SCAN+rVV10 put 16 of 22 like pairs (73%) in the measured order, where the mark was 75% and chance gives 50%. No other reagent or sort of surface was tested. Si(CH₃)₄, which doesn't react, lay above SiCl₄ on 5 of the 5 fluorides that have both values, where the mark was 5 of 6. No single step's measured barrier was found.", "A search with twice the effort and another seed led DFT to a highest saddle or a product over 0.1 eV lower in 8 of 28 repeated cases (by up to 1.19 eV), and to another sort of outcome in 3. On bare oxides alone, it found a lower one in 4 of 7. A finer k-mesh changed 14 cases' energies by 0.003 eV on average (0.4% of their mean size), and by at most 0.01.", "Molecules and crystals passed our check of the changes between like cases, against measured or tabulated enthalpies, which include the vibrations that these energies lack. r²SCAN+rVV10's mean errors, with their shares of the enthalpies' mean size, were 0.17 eV (5%) for 19 sublimations of halides, 0.10 eV (9%) for 13 gaseous dimers and adducts, 0.31 eV (33%) for 9 gas reactions that each exchange two to four F for Cl (half of it from InF₃ alone) and 0.33 eV (35%) for 4 reactions that form gaseous acetylacetonates. In the first two groups its values mostly lie above the enthalpies. On r²SCAN+rVV10's structures the four shares were 4, 8, 50 and 52% in HSE06-D3(BJ); 11, 10, 39 and 46% in rev-vdW-DF2; 43, 42, 41 and 53% in RPBE; 4, 5, 35 and 24% in ωB97M-V.", "Energies are electronic ones, extrapolated to no smearing, with no zero-point, thermal or entropy terms and no spin–orbit coupling. They hold for this slab and coverage, and the slab's size wasn't varied for this case."], "reacting_bonds": {"site_and_mechanism": "H goes to a bridging F of the same La atom", "bonds_to_form": ["Br110–La27", "H109–F98"], "bonds_to_break": ["H109–Br110"], "bonds_free_to_break_or_stay": ["F98–La27"]}, "outcome": "One saddle was found on the path. This path's largest rise is from the path's end to the products apart. Off this path, a larger rise is the leaving molecule's desorption (with any later settling of the surface), after the exchange, from the most strongly bound state that a separate search found.", "values": [{"quantity": "barrier", "definition": "The energy of the saddle less that of the path's start.", "eV": {"r²SCAN+rVV10": 0.06, "HSE06-D3(BJ)": 0.05, "rev-vdW-DF2": 0.13, "RPBE": 0.18, "ωB97M-V": 0.06}, "agreement": "The slab's 4 methods with dispersion span 0.08 eV.", "zero_point_term_to_add_eV": {"r²SCAN+rVV10": 0.04}}, {"quantity": "saddle's energy from the gas", "definition": "The energy of the saddle less that of the reactants apart. It's negative where the saddle lies below the gas's level.", "eV": {"r²SCAN+rVV10": -0.45, "HSE06-D3(BJ)": -0.48, "rev-vdW-DF2": -0.3, "RPBE": 0.19, "ωB97M-V": -0.37}, "agreement": "The slab's 4 methods with dispersion agree on the sign, and span 0.18 eV, or 40% of r²SCAN+rVV10's value. RPBE, without dispersion, has the opposite sign to r²SCAN+rVV10.", "zero_point_term_to_add_eV": {"r²SCAN+rVV10": 0.07}}, {"quantity": "reverse barrier", "definition": "The energy of the saddle less that of the path's end.", "eV": {"r²SCAN+rVV10": 0.34, "HSE06-D3(BJ)": 0.42, "rev-vdW-DF2": 0.32, "RPBE": 0.34, "ωB97M-V": 0.43}, "agreement": "The slab's 4 methods with dispersion span 0.11 eV, or 32% of r²SCAN+rVV10's value.", "zero_point_term_to_add_eV": {"r²SCAN+rVV10": -0.05}}, {"quantity": "largest rise", "definition": "Each method's own largest rise from one state to a later one, between the reactants and the products, among the path's states that it calculated. In r²SCAN+rVV10 it's from the path's end to the products apart.", "eV": {"r²SCAN+rVV10": 0.57, "HSE06-D3(BJ)": 0.47, "rev-vdW-DF2": 0.47, "RPBE": 0.19, "ωB97M-V": 0.5}, "agreement": "The slab's 4 methods with dispersion span 0.10 eV, or 18% of r²SCAN+rVV10's value.", "zero_point_term_to_add_eV": {"r²SCAN+rVV10": -0.06}}, {"quantity": "adsorption energy", "definition": "The energy of the path's start less that of the reactants apart. It's negative where the gas binds, before it reacts. Only places near the reacting sites were searched.", "eV": {"r²SCAN+rVV10": -0.52, "HSE06-D3(BJ)": -0.53, "rev-vdW-DF2": -0.42, "RPBE": 0.01, "ωB97M-V": -0.43}, "agreement": "The slab's 4 methods with dispersion agree on the sign, and span 0.11 eV, or 21% of r²SCAN+rVV10's value.", "zero_point_term_to_add_eV": {"r²SCAN+rVV10": 0.03}}, {"quantity": "reaction energy", "definition": "The energy of the products apart less that of the reactants apart. It's negative where the step releases energy. The surface after was relaxed from this path's end, and may not be in its lowest form.", "eV": {"r²SCAN+rVV10": -0.23, "HSE06-D3(BJ)": -0.43, "rev-vdW-DF2": -0.15, "RPBE": 0.04, "ωB97M-V": -0.3}, "agreement": "The slab's 4 methods with dispersion agree on the sign, and span 0.28 eV, or 122% of r²SCAN+rVV10's value. RPBE, without dispersion, has the opposite sign to r²SCAN+rVV10.", "zero_point_term_to_add_eV": {"r²SCAN+rVV10": 0.06}}, {"quantity": "reaction energy before anything leaves", "definition": "The energy of the path's end less that of the reactants apart.", "eV": {"r²SCAN+rVV10": -0.8, "HSE06-D3(BJ)": -0.9, "rev-vdW-DF2": -0.61, "RPBE": -0.15, "ωB97M-V": -0.8}, "agreement": "The slab's 4 methods with dispersion agree on the sign, and span 0.29 eV, or 36% of r²SCAN+rVV10's value. RPBE, without dispersion, has the same sign as r²SCAN+rVV10.", "zero_point_term_to_add_eV": {"r²SCAN+rVV10": 0.12}}, {"quantity": "desorption energy of what leaves", "definition": "The energy of the products apart less that of the path's end. It includes the surface's relaxation afterwards, and no barrier to it was searched for.", "eV": {"r²SCAN+rVV10": 0.57, "HSE06-D3(BJ)": 0.47, "rev-vdW-DF2": 0.47, "RPBE": 0.19, "ωB97M-V": 0.5}, "agreement": "The slab's 4 methods with dispersion agree on the sign, and span 0.10 eV, or 18% of r²SCAN+rVV10's value. RPBE, without dispersion, has the same sign as r²SCAN+rVV10.", "zero_point_term_to_add_eV": {"r²SCAN+rVV10": -0.06}}, {"quantity": "energy of the deepest bound state that a separate search found", "definition": "From the reactants apart. The potential proposed it, and DFT relaxed it. The way into it wasn't calculated. In it the exchange is done, and the molecule that is to leave is still adsorbed. It has the bonds La7–Br110 3.25, La15–F98 2.53, La19–Br110 3.22, La27–Br110 3.06 and F98–H109 0.99 Å.", "eV": {"r²SCAN+rVV10": -1.11, "HSE06-D3(BJ)": -1.21, "rev-vdW-DF2": -0.91, "RPBE": -0.35, "ωB97M-V": -1.09}, "agreement": "The slab's 4 methods with dispersion agree on the sign, and span 0.30 eV, or 27% of r²SCAN+rVV10's value. RPBE, without dispersion, has the same sign as r²SCAN+rVV10."}, {"quantity": "rise from that state", "definition": "The energy of the leaving gas and the surface after the step, less that state's. It is the leaving molecule's desorption (with any later settling of the surface), after the exchange, from the most strongly bound state that a separate search found. It matters only if the molecule reaches that state. The other values count from the path's own states.", "eV": {"r²SCAN+rVV10": 0.88, "HSE06-D3(BJ)": 0.79, "rev-vdW-DF2": 0.76, "RPBE": 0.39, "ωB97M-V": 0.8}, "agreement": "The slab's 4 methods with dispersion span 0.12 eV, or 14% of r²SCAN+rVV10's value."}], "rate_constants": {"about": "log₁₀ of rates in s⁻¹ over one saddle at one site, by harmonic transition-state theory. Each takes its method's energies, and r²SCAN+rVV10's quantum vibrations of the atoms that the zero-point terms cover, with those under 50 cm⁻¹ raised to that. The spread is that of the methods with dispersion. It isn't the whole error, since tunnelling, other paths, anharmonic motion and the other atoms' entropy are left out. None is given where a barrier is too low for the theory, or from a molecule that the method binds by under 3kT. They haven't been checked against measurements, and aren't rates of growth or etching.", "tables": [{"of": "From the gas over the saddle. It's for a free site and an ideal gas at 1 Torr, and holds while adsorbed molecules mostly desorb again. None is given where they would mostly fill the site. The products lie above this saddle, so the whole step can be far slower.", "rates": [{"celsius": 250, "log10_per_second": {"r²SCAN+rVV10": null, "HSE06-D3(BJ)": null, "rev-vdW-DF2": 4.3, "RPBE": -0.4, "ωB97M-V": null}}, {"celsius": 350, "log10_per_second": {"r²SCAN+rVV10": null, "HSE06-D3(BJ)": null, "rev-vdW-DF2": 4.0, "RPBE": 0.0, "ωB97M-V": 4.6}}]}, {"of": "From the path's start over the saddle. The molecule can desorb instead, so this doesn't rank gases by how readily they react. The products lie above this saddle, so the whole step can be far slower.", "rates": [{"celsius": 150, "log10_per_second": {"r²SCAN+rVV10": 11.0, "HSE06-D3(BJ)": 11.1, "rev-vdW-DF2": 10.3, "RPBE": null, "ωB97M-V": 11.0}, "spread_in_decades": 0.8}, {"celsius": 250, "log10_per_second": {"r²SCAN+rVV10": 11.2, "HSE06-D3(BJ)": 11.3, "rev-vdW-DF2": 10.6, "RPBE": null, "ωB97M-V": 11.2}, "spread_in_decades": 0.7}, {"celsius": 350, "log10_per_second": {"r²SCAN+rVV10": 11.4, "HSE06-D3(BJ)": 11.4, "rev-vdW-DF2": 10.9, "RPBE": null, "ωB97M-V": 11.4}, "spread_in_decades": 0.5}]}, {"of": "Backwards from the path's end over the saddle. The molecule can desorb instead, so this doesn't rank gases by how readily they react.", "rates": [{"celsius": 150, "log10_per_second": {"r²SCAN+rVV10": 8.5, "HSE06-D3(BJ)": 7.6, "rev-vdW-DF2": 8.8, "RPBE": 8.6, "ωB97M-V": 7.5}, "spread_in_decades": 1.3}, {"celsius": 250, "log10_per_second": {"r²SCAN+rVV10": 9.1, "HSE06-D3(BJ)": 8.4, "rev-vdW-DF2": 9.4, "RPBE": null, "ωB97M-V": 8.3}, "spread_in_decades": 1.1}, {"celsius": 350, "log10_per_second": {"r²SCAN+rVV10": 9.5, "HSE06-D3(BJ)": 8.9, "rev-vdW-DF2": 9.8, "RPBE": null, "ωB97M-V": 8.9}, "spread_in_decades": 0.9}]}]}, "notes": ["The potential also found a route to the products apart with no saddle, whose top it puts at -0.2 eV, so the gas may be able to leave without crossing this one."], "states": {"about": "All of these are r²SCAN+rVV10's, unless a key names another method. An atom's number is its place in the cell, and a bonded neighbour is any atom within about 1.3 times the sum of the covalent radii, which at a saddle can be a mere contact. Energies count from the surface before the step, with any arriving gas far away. An imaginary wavenumber is from DFT's curvature along a direction that the optimiser's model gave, so its size is a lower limit. Stiff vibrations are the harmonic ones above 1300 cm⁻¹, of the atoms around the reacting bonds alone. A slab's gap and edges are those of the whole thin slab at its k-points, surface states and underside included, so they aren't the material's own. Where a molecule has no bound empty level, its LUMO is a state of its box. The dipole is the whole cell's, and is positive where its positive end is on top.", "in_order": [{"state": "the surface before the step", "is": "a minimum", "lengths_Å": {"F98–La27": 2.37}, "bonded_neighbours_Å": {"La27": "9 F at 2.37 to 2.97", "F98": "La27 2.37, La7 2.42"}, "bader_charges_e": {"La27": 2.39, "F98": -0.79}, "gap_eV": {"r²SCAN+rVV10": 6.93, "HSE06-D3(BJ)": 9.03}, "band_edges_from_the_vacuum_eV": {"r²SCAN+rVV10": {"highest_filled": -8.97, "lowest_empty": -2.04}, "HSE06-D3(BJ)": {"highest_filled": -10.03, "lowest_empty": -1.0}}, "dipole_e_Å": 0.01}, {"state": "the arriving gas", "is": "a molecule of HBr", "lengths_Å": {"H109–Br110": 1.42}, "stiff_vibrations_per_cm": [2637], "bonded_neighbours_Å": {"H109": "Br110 1.42", "Br110": "H109 1.42"}, "bader_charges_e": {"H109": 0.13, "Br110": -0.13}, "homo_lumo_gap_eV": {"r²SCAN+rVV10": 6.8, "HSE06-D3(BJ)": 7.32}}, {"state": "the path's start", "is": "a minimum", "energy_eV": -0.52, "lengths_Å": {"Br110–La27": 4.57, "H109–F98": 1.37, "H109–Br110": 1.53, "F98–La27": 2.49}, "stiff_vibrations_per_cm": [1510], "bonded_neighbours_Å": {"La27": "9 F at 2.38 to 2.84", "F98": "La27 2.49, La7 2.52", "H109": "Br110 1.53", "Br110": "H109 1.53, La19 3.24"}, "bader_charges_e": {"La27": 2.4, "F98": -0.77, "H109": 0.4, "Br110": -0.42, "sum over the atoms from the gas": -0.02}, "gap_eV": {"r²SCAN+rVV10": 5.2, "HSE06-D3(BJ)": 6.92}, "dipole_e_Å": -0.15, "other_bonds_since_the_reactants": "La7–F91, La16–F92 and La19–Br110 formed"}, {"state": "the saddle", "is": "a saddle", "energy_eV": -0.45, "lengths_Å": {"Br110–La27": 3.81, "H109–F98": 1.06, "H109–Br110": 1.78, "F98–La27": 2.83}, "angles_deg": {"H109–Br110–La27": 53, "F98–La27–Br110": 47, "Br110–H109–F98": 165, "La27–F98–H109": 94}, "imaginary_wavenumber_per_cm": 33, "stiff_vibrations_per_cm": [1888], "bonded_neighbours_Å": {"La27": "9 F at 2.38 to 2.83", "F98": "H109 1.06, La7 2.53, La27 2.83", "H109": "F98 1.06, Br110 1.78", "Br110": "H109 1.78, La19 3.16"}, "bader_charges_e": {"La27": 2.4, "F98": -0.77, "H109": 0.61, "Br110": -0.64}, "gap_eV": {"r²SCAN+rVV10": 4.74, "HSE06-D3(BJ)": 6.64}, "dipole_e_Å": -0.22, "other_bonds_since_the_reactants": "La7–F91, La16–F92 and La19–Br110 formed"}, {"state": "the path's end", "is": "a minimum", "energy_eV": -0.8, "lengths_Å": {"Br110–La27": 3.1, "H109–F98": 0.95, "H109–Br110": 2.2, "F98–La27": 5.4}, "stiff_vibrations_per_cm": [3477], "bonded_neighbours_Å": {"La27": "8 F at 2.41 to 2.80, Br110 3.10", "F98": "H109 0.95, La7 2.63", "H109": "F98 0.95", "Br110": "La27 3.10, La19 3.27, La7 3.44"}, "bader_charges_e": {"La27": 2.36, "F98": -0.75, "H109": 0.71, "Br110": -0.71}, "gap_eV": {"r²SCAN+rVV10": 5.71, "HSE06-D3(BJ)": 7.38}, "dipole_e_Å": -0.14, "other_bonds_since_the_reactants": "La7–Br110 and La19–Br110 formed"}, {"state": "the surface after the step", "is": "a minimum", "lengths_Å": {"Br110–La27": 3.07}, "bonded_neighbours_Å": {"La27": "8 F at 2.42 to 2.81, Br110 3.07", "Br110": "La27 3.07, La7 3.23, La19 3.24"}, "bader_charges_e": {"La27": 2.36, "Br110": -0.71}, "gap_eV": {"r²SCAN+rVV10": 5.41, "HSE06-D3(BJ)": 7.07}, "band_edges_from_the_vacuum_eV": {"r²SCAN+rVV10": {"highest_filled": -7.75, "lowest_empty": -2.34}, "HSE06-D3(BJ)": {"highest_filled": -8.3, "lowest_empty": -1.22}}, "dipole_e_Å": -0.18, "other_bonds_since_the_reactants": "La7–Br110 and La19–Br110 formed"}, {"state": "the leaving gas", "is": "a molecule of HF", "lengths_Å": {"H109–F98": 0.92}, "stiff_vibrations_per_cm": [4093], "bonded_neighbours_Å": {"F98": "H109 0.92", "H109": "F98 0.92"}, "bader_charges_e": {"F98": -0.72, "H109": 0.72}, "homo_lumo_gap_eV": {"r²SCAN+rVV10": 9.74, "HSE06-D3(BJ)": 10.74}}]}, "structures": {"about": "Positions in Å of the reacting groups and the atoms that hold them, with the vacuum along +z. The minima and saddles are r²SCAN+rVV10's. The slab is periodic in its plane, so two bonded atoms may be printed a cell apart.", "the path's start": "La7 6.26 -1.19 14.47; La19 8.45 2.48 14.56; La27 4.09 2.22 14.46; F98 5.53 0.77 15.88; H109 6.36 1.36 16.80; Br110 7.39 2.16 17.61", "the saddle": "La7 6.30 -1.28 14.45; La19 8.42 2.45 14.57; La27 4.10 2.26 14.47; F98 5.38 0.37 16.14; H109 5.92 1.10 16.67; Br110 6.71 2.59 17.22", "the path's end": "La7 6.15 -1.21 14.49; La19 8.33 2.32 14.50; La27 3.96 2.44 14.48; F98 6.69 -1.44 17.06; H109 6.48 -0.55 17.29; Br110 6.00 1.48 16.62", "the deeper bound state": "La7 6.16 -1.18 14.46; La15 -0.18 2.48 14.54; La19 8.31 2.32 14.51; La27 4.01 2.46 14.46; F75 4.28 2.10 12.09; F83 3.72 4.45 13.14; F84 1.92 1.49 13.36; F85 4.20 0.10 13.88; F86 1.98 3.60 15.10; F87 6.17 3.58 14.12; F97 4.29 5.02 15.53; F98 0.67 1.77 16.81; F99 2.61 0.84 15.87; H109 1.54 1.36 16.55; Br110 5.99 1.34 16.51"}, "run_times": ["search for a molecule's low forms with the learned potential OrbMol-v2, 2 runs (2 atoms): 9 to 16 s each on 8 vCPUs (AMD EPYC).", "search for the step's paths with the learned potential PET-MAD and D3(BJ) (110 atoms): 3,330 s on 16 vCPUs (AMD EPYC).", "r²SCAN+rVV10 relaxation, with the learned potential PET-MAD choosing the steps, 13 runs (108 to 110 atoms): 36 to 130 s each on 16 vCPUs (AMD EPYC, Intel Xeon).", "r²SCAN+rVV10 single point, with a search for lower electronic states, 16 runs (108 to 110 atoms): 57 to 157 s each on 16 vCPUs (AMD EPYC, Intel Xeon).", "r²SCAN+rVV10 relaxation of a molecule in the DFT code, with the learned potential PET-MAD choosing the steps, 3 runs (2 atoms): 12 to 22 s each on 8 vCPUs (AMD EPYC, Intel Xeon).", "r²SCAN+rVV10 single point of a molecule in the DFT code, with a search for lower electronic states, 5 runs (2 atoms): 13 to 36 s each on 8 vCPUs (AMD EPYC, Intel Xeon).", "r²SCAN+rVV10 search for saddles and their ends in the DFT code, with the learned potential PET-MAD choosing the steps (110 atoms): 1,237 s on 16 vCPUs (Intel Xeon).", "rev-vdW-DF2 single point of a molecule in the DFT code, with a search for lower electronic states, 4 runs (2 atoms): 14 to 19 s each on 8 vCPUs (AMD EPYC).", "RPBE single point of a molecule in the DFT code, with a search for lower electronic states, 4 runs (2 atoms): 8 to 9 s each on 8 vCPUs (AMD EPYC).", "HSE06-D3(BJ) single point of a molecule in the DFT code, with a search for lower electronic states, 4 runs (2 atoms): 13 to 21 s each on 8 vCPUs (AMD EPYC).", "ωB97M-V single point of a molecule in the DFT code, with a search for lower electronic states, 4 runs (2 atoms): 32 to 66 s each on 8 vCPUs (AMD EPYC).", "rev-vdW-DF2 single point, with a search for lower electronic states, 4 runs (108 to 110 atoms): 46 to 128 s each on 16 vCPUs (AMD EPYC, Intel Xeon).", "RPBE single point, with a search for lower electronic states, 4 runs (108 to 110 atoms): 44 to 50 s each on 16 vCPUs (AMD EPYC).", "HSE06-D3(BJ) single point, with a search for lower electronic states (108 atoms): 12 s on one H200.", "ωB97M-V single point, with a search for lower electronic states, 2 runs (108 atoms): 23 to 36 s each on one H200.", "rev-vdW-DF2 single points on 4 structures in the DFT code, with a search for lower electronic states (110 atoms): 689 s on 16 vCPUs (Intel Xeon).", "RPBE single points on 4 structures in the DFT code, with a search for lower electronic states (110 atoms): 193 s on 16 vCPUs (Intel Xeon).", "HSE06-D3(BJ) single points on 4 structures in the DFT code, with a search for lower electronic states (110 atoms): 64 s on one H100.", "ωB97M-V single points on 4 structures in the DFT code, with a search for lower electronic states (110 atoms): 155 s on one H100.", "r²SCAN+rVV10 force constants by finite differences in the DFT code, 5 runs (108 to 110 atoms): 156 to 947 s each on 16 vCPUs (AMD EPYC, Intel Xeon).", "r²SCAN+rVV10 force constants by finite differences in the DFT code, 2 runs (2 atoms): 31 to 41 s each on 8 vCPUs (AMD EPYC).", "search for bound states with the learned potential PET-MAD and D3(BJ) (110 atoms): 285 s on 16 vCPUs (AMD EPYC).", "HSE06-D3(BJ) single point, with a search for lower electronic states, 2 runs (108 to 110 atoms): 15 to 17 s each on one H100.", "ωB97M-V single point, with a search for lower electronic states (110 atoms): 35 s on one H100.", "search for low forms with the learned potential PET-MAD and D3(BJ) (108 atoms): 1,801 s on 16 vCPUs (AMD EPYC).", "HSE06-D3(BJ) single point, with a search for lower electronic states (108 atoms): 348 s on 16 vCPUs (Intel Xeon).", "ωB97M-V single point, with a search for lower electronic states (108 atoms): 1,299 s on 16 vCPUs (AMD EPYC).", "r²SCAN+rVV10 relaxation of a molecule in the DFT code, with the learned potential OrbMol-v2 choosing the steps, 2 runs (2 atoms): 12 to 13 s each on 16 vCPUs (AMD EPYC)."]}